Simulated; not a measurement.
{"formula": "Rb2Li2PuO4", "space_group": "C2/m", "property": "band gap", "method": {"name": "HSE06, without phonons or spin–orbit coupling", "program": "dft", "known_error": "We have no test on such magnets, and in our tests on four magnetic dioxides of actinides HSE06 missed the measured gap by 0.3 eV on average."}, "notes": ["Whether the gap is direct is judged in the zone of the magnetic cell, which is twice as large as the crystal's primitive cell and folds its bands.", "Spin–orbit coupling, which is left out, splits a partly filled f shell, and may change this gap markedly.", "The remaining notes are on the crystal's structure and ground state.", "A partly filled 5f shell has several states in r²SCAN, and a calculation can end in one that is up to 0.1 eV per atom above the lowest, with another gap and another ranking of the magnetic orders.", "r²SCAN puts the filled 5f levels of plutonium too high and the empty ones too low, so the real gap may be much wider than r²SCAN's, as it was by 1.5 to 2 eV in our tests of three dioxides.", "r²SCAN can choose the wrong magnetic order, or give one to a crystal that really has none."], "caution": "The crystal's structure or ground state is in some doubt; see the notes after the results.", "values": {"band_gap_eV": 3.49, "gap_type": "indirect", "least_direct_gap_eV": 3.61, "band_gap_with_spin_orbit_eV": null}, "structure": {"cell": {"a": 12.486, "b": 3.518, "c": 6.595, "beta": 110.37}, "sites": [["Rb", "4i", 0.1416, 0, 0.5686], ["Li", "4i", 0.3176, 0, 0.0183], ["Pu", "2a", 0, 0, 0], ["O", "4i", 0.1888, 0, 0.1249], ["O", "4i", 0.4803, 0, 0.2059]], "relaxed_in": "r²SCAN", "starting_structure": "a calculated one from the Alexandria database"}, "ground_state": {"method": "r²SCAN", "program": "dft", "energy_above_hull_meV_per_atom": 0, "band_gap_eV": 1.53, "band_gap_with_spin_orbit_eV": 1.21, "magnetic_order": "antiferromagnetic"}, "notes_on_the_results": {"notes": ["HSE06 with spin–orbit coupling isn't set up here for magnets. The change that the coupling makes in r²SCAN would leave a gap of 3.17 eV, but what it does to this partly filled shell there needn't hold in HSE06.", "The remaining notes are on the crystal's structure and ground state.", "The ground state's moments on plutonium are the spins alone, without the orbital moments that spin–orbit coupling brings. The real moments on plutonium, and their order, may be quite different, or they may vanish."]}, "run_times": {"this_property": ["HSE06 single point with band energies, 2 runs (18 atoms, 36 k-points, bands at 6 k-points, spin-polarised): 5.5 to 7.2 min each on 16 vCPUs (AMD EPYC).", "PBEsol+U single point, 2 runs (18 atoms, 12 k-points, spin-polarised): 19 to 43 s each on 4 vCPUs (Intel Xeon).", "PBEsol+U search for the lowest filling of the orbitals (18 atoms, 12 k-points, spin-polarised, light settings): 47 s on 4 vCPUs (Intel Xeon).", "Together these used 3.5 vCPU-hours."]}}